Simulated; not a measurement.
{"formula": "MgMnCu4Al2", "space_group": "I4_1/amd", "property": "electric field gradients and quadrupole couplings", "method": {"name": "r²SCAN", "program": "dft", "known_error": "In our tests on 74 crystals, none a known magnet or with a U, 83 quadrupole couplings lay typically 10% from the measured ones, but small ones can be far off, and in four salts with nearly degenerate d orbitals Fe's Mössbauer splittings were mostly 1.6 to 3 times too large."}, "notes": ["The gradients are for atoms at rest. Vzz is the tensor's principal value of largest size. A coupling is the size of eQVzz/h, for the isotope's tabulated quadrupole moment Q (Stone, IAEA, INDC(NDS)-0833, 2021).", "The remaining notes are on the crystal's structure and ground state.", "A non-collinear magnetic order, of which none was calculated, may be lower.", "r²SCAN can give a metal moments that are too large, or that the real one lacks, and can choose the wrong order."], "caution": "Some of these results are doubtful; see the notes after them.", "structure": {"origin_choice": 2, "cell": {"a": 5.997, "c": 11.884}, "sites": [["Mg", "4a", 0, 0.75, 0.125], ["Mn", "4b", 0, 0.25, 0.375], ["Cu", "16f", 0.2592, 0, 0], ["Al", "8e", 0, 0.25, 0.1237]], "relaxed_in": "r²SCAN", "starting_structure": "a calculated one from the Open Quantum Materials Database"}, "values": {"sites": {"Mg": {"Vzz_1e21_V_per_m2": -0.17, "asymmetry": 0.75, "isotope": "25Mg", "quadrupole_coupling_size_MHz": 0.827, "highest_NQR_line_MHz": 0.228}, "Mn": {"Vzz_1e21_V_per_m2": -0.43, "asymmetry": 0.81, "isotope": "55Mn", "quadrupole_coupling_size_MHz": 3.4, "highest_NQR_line_MHz": 0.927}, "Cu": {"Vzz_1e21_V_per_m2": -1.49, "asymmetry": 0.59, "isotope": "63Cu", "quadrupole_coupling_size_MHz": 7.94, "highest_NQR_line_MHz": 4.19}, "Al": {"Vzz_1e21_V_per_m2": -0.49, "asymmetry": 0.99, "isotope": "27Al", "quadrupole_coupling_size_MHz": 1.75, "highest_NQR_line_MHz": 0.462}}}, "ground_state": {"method": "r²SCAN", "program": "dft", "energy_above_hull_meV_per_atom": 39, "magnetic_order": "antiferromagnetic"}, "notes_on_the_results": {"notes": ["At Cu, a coarser mesh of k-points changes the gradient by 6%.", "By Löwdin's projections, Cu's d orbitals hold 9.76 electrons, and dxy + dx²−y² − (dxz + dyz)/2 − dz² is +0.01, with z along the axis of Vzz. These counts move charge from anions to cations, so they compare only between sites with like neighbours, and to about 0.03 electron. A positive imbalance makes Vzz more positive, but uneven p orbitals, which aren't counted, often outweigh it.", "At Mg, Mn and Al, a coarser mesh of k-points may change the gradient by up to a quarter, or by 0.04 × 10²¹ V/m² where it is small.", "The gradients are those of the magnetic state, whose order, uneven filling of the orbitals or slight distortion can give a site a gradient or an asymmetry that the structure's symmetry forbids. Where it makes a site's atoms differ, the largest is given. Vzz runs from −1.49 to +1.35 at Cu and from −0.49 to −0.24 at Al. An NQR line leaves out the hyperfine field of that order, which would split it.", "Where the asymmetry is near 1, Vzz's sign and axis say little.", "The remaining notes are on the crystal's structure and ground state.", "In its magnetic order, a distortion strains the crystal by up to 0.9% and shifts atoms by up to 0.02 Å, which is averaged out in the structure that is given."]}, "run_times": {"this_property": ["r²SCAN single point with electric field gradients, 2 runs (32 atoms, spin-polarised): 1.8 min (216 k-points) and 1.8 min (144 k-points) on 16 vCPUs (Intel Xeon).", "r²SCAN single point (32 atoms, 196 k-points, spin-polarised): 2.8 min on 16 vCPUs (Intel Xeon).", "Together these used 1.7 vCPU-hours."]}}